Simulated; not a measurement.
{"formula": "K2PrCl5", "space_group": "Pnma", "property": "relaxed structure and formation energy", "method": {"name": "r²SCAN+rVV10", "program": "our DFT code", "known_error": "On compounds with a large volume per atom in our tests, it missed measured formation enthalpies by 0.06 eV per atom and volumes by 1.7% on average. Its competing phases and elements may have used any of our builds. Put on one zero, their energies agreed within 0.13 meV per atom in nine of ten, but about one magnetic run in fifty ended in another state."}, "notes": ["A learned potential took the relaxation's first steps, and DFT finished it. No distortion of lower symmetry was looked for, except any that an order of spins or orbitals brings, so the crystal may be unstable against one.", "The hull is built from a list of measured and predicted phases of these elements, in the same method. Most of those were relaxed by a learned potential and then loosely by DFT, which in a few left the potential's cell as it was.", "A label such as Cl1 counts that element's sites, in the structure's order.", "The formation energy is relative to bcc K, double hcp Pr and Cl₂ molecules.", "Our list of phases has no other structure of this formula, so none was compared.", "Pr is calculated as trivalent, with its 4f electrons held in the core, so their moment and levels are left out. Its PAW file is pslibrary's, regenerated with an added f projector that was set by agreement with VASP.", "Holding 4f in the core leaves false steps in formation energy from one lanthanide to the next. The energy above the hull mostly cancels these steps. A frozen 4f shell overstates the lanthanides' contraction. In our r²SCAN tests against measured cells, insulators' volumes were typically 2% too large with Pr or Nd and 1 to 2% too small with Dy to Tm, against 0.5% too large with Y, La or Lu.", "The gap in r²SCAN+rVV10 is usually too narrow, but the 4f levels that are left out, above all Pr's and Tb's, can really lie inside a wide gap, and make the real one narrower still."], "structure": {"cell": {"a": 12.538, "b": 8.75, "c": 7.908}, "sites": [["K", "8d", 0.1718, 0.0058, 0.0524], ["Pr", "4c", 0.0075, 0.25, 0.5799], ["Cl", "4c", 0.0057, 0.25, 0.9344], ["Cl", "4c", 0.184, 0.25, 0.3664], ["Cl", "4c", 0.2898, 0.25, 0.8319], ["Cl", "8d", 0.0796, 0.545, 0.6692]], "relaxed_in": "r²SCAN+rVV10", "before_relaxation": {"source": "a calculated one from the Materials Project", "space_group": "Pnma", "cell": {"a": 12.75, "b": 8.789, "c": 8.018}, "sites": [["K", "8d", 0.1721, 0.0049, 0.0493], ["Pr", "4c", 0.0064, 0.25, 0.5781], ["Cl", "4c", 0.0072, 0.25, 0.9285], ["Cl", "4c", 0.1813, 0.25, 0.3684], ["Cl", "4c", 0.2927, 0.25, 0.8328], ["Cl", "8d", 0.0797, 0.5436, 0.6657]]}}, "values": {"formation_energy_eV_per_atom": -2.571, "energy_above_hull_meV_per_atom": 0, "band_gap_eV": 5.18, "gap_is_direct": false, "least_direct_gap_eV": 5.2, "density_g_per_cm3": 3.03, "volume_Å3_per_atom": 27.11, "magnetic_order_without_4f_moments": "none", "dimensions_of_bonding": 3, "is_polar": false, "nearest_neighbours_Å": {"Pr–Cl": 2.78, "K–Cl": 3.13}, "neighbours": {"K": "9 Cl (8 at 3.13 to 3.28 and 1 at 3.86 Å)", "Pr": "7 Cl at 2.78 to 2.88 Å", "Cl1": "1 Pr at 2.80 Å and 4 K (2 at 3.13 and 2 at 3.16 Å)", "Cl2": "1 Pr at 2.78 Å and 4 K (2 at 3.23 and 2 at 3.28 Å)", "Cl3": "1 Pr at 2.82 Å and 4 K (2 at 3.13 and 2 at 3.18 Å)", "Cl4": "2 Pr at 2.82 and 2.88 Å (106° apart) and 3 K (2 at 3.27 and 1 at 3.86 Å)"}, "lowest_mixture_of_other_formulas": [{"formula": "K3Pr5Cl18", "space_group": "P-6", "share_of_atoms": 0.65, "formation_energy_eV_per_atom": -2.668, "structure_is_by_analogy": true}, {"formula": "KCl", "space_group": "Fm-3m", "share_of_atoms": 0.35, "formation_energy_eV_per_atom": -2.288, "structure_is_from": "the Materials Project"}], "energy_above_that_mixture_meV_per_atom": -35}, "notes_on_the_results": {"notes": ["Through its 7 Cl, Pr shares edges with 2 Pr. That count leaves out K.", "The relaxed crystal is itself among the listed phases, one from the Materials Project, and the Materials Project or the COD lists a sample in its space group.", "No moments survive from a start with parallel spins.", "The band gap is indirect, from Γ to the zone-boundary point k = (0, 0, 0.5). The least direct gap lies at a point near k = (0, 0, 0.42). Here k is in the reciprocal axes of the conventional cell."]}, "run_times": {"relaxation_and_ground_state": ["The learned potential PET-OMat, first guess at the structure, which DFT may not use (32 atoms): 9 s on 4 vCPUs (AMD EPYC).", "Our DFT code, r²SCAN+rVV10 single point, 2 runs (32 atoms): 23 s (48 k-points) and 25 s (18 k-points, spin-polarised) on 16 vCPUs (AMD EPYC).", "Our DFT code, r²SCAN+rVV10 relaxation (32 atoms, 18 k-points, 6 steps): 21 s on 16 vCPUs (AMD EPYC).", "Our DFT code, r²SCAN+rVV10 single point with band energies, 3 runs (32 atoms, 18 k-points): from 13 s (bands at 8 k-points) to 24 s (bands at 47 k-points) on 16 vCPUs (AMD EPYC), summing to 54 s.", "Together these used 33 vCPU-minutes."]}}